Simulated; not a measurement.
{"formula": "CsTlO", "space_group": "C2/m", "property": "refractive index and optical absorption", "method": {"name": "r²SCAN+rVV10 by independent particles, moved to HSE06's gap, without excitons, local fields, phonons or spin–orbit coupling", "program": "dft", "known_error": "In our tests on 54 crystals with direct gaps over 1.2 eV, it missed the refractive index measured below the gap by 3% on average, while Abbe numbers were about a quarter too high, and absorption near the edge was often only half the measured."}, "notes": ["If p, d or f levels of Tl form a band edge, spin–orbit coupling mixes them, which can brighten a weak or forbidden transition, though not one that parity forbids, and can shrink the spread between polarisations.", "The onsets share the error of HSE06's gap. In our tests on 150 semiconductors to which it gave 1 to 4 eV, HSE06 missed the measured gap by 0.3 eV on average, and was up to about 1 eV too narrow in ionic ones.", "Coordinates of k are in the reciprocal axes of the conventional cell.", "The remaining notes are on the crystal's structure and ground state.", "The gap in r²SCAN+rVV10 is typically 20 to 30% too narrow, by our tests."], "structure": {"cell": {"a": 14.025, "b": 3.738, "c": 6.542, "beta": 106.33}, "sites": [["Cs", "4i", 0.1202, 0, 0.3426], ["Tl", "4i", 0.352, 0, 0.1415], ["O", "4i", 0.2477, 0, 0.7955]], "relaxed_in": "r²SCAN+rVV10", "starting_structure": "a calculated one from the Materials Project"}, "values": {"refractive_index_at_long_wavelengths": 2.21, "electronic_permittivity": 4.87, "refractive_index_at_589_nm": 2.38, "refractive_index_at_589_nm_by_polarisation": {"at 47° from a": 2.35, "at 31° from c": 2.37, "along b": 2.41}, "birefringence_at_long_wavelengths": 0.055, "birefringence_at_589_nm": 0.066, "abbe_number": null, "onset_of_direct_absorption_at_1_per_μm_eV": 2.66, "onset_above_band_gap_eV": 0.46, "onset_of_direct_absorption_at_10_per_μm_eV": 3.23, "direct_absorption_at_589_nm_per_μm": 0, "efficiency_of_an_ideal_solar_cell_0.5_μm_thick_by_direct_absorption_percent": 7.3}, "ground_state": {"method": "r²SCAN+rVV10", "program": "dft", "energy_above_hull_meV_per_atom": 0, "magnetic_order": "none"}, "notes_on_the_results": {"notes": ["Every transition is moved up by 0.53 eV, which makes the least direct gap 2.63 eV, as in HSE06. The band gap in HSE06 is 2.20 eV, and without phonons nothing is absorbed between the two.", "The transition across r²SCAN+rVV10's least direct gap, at a point near k = (0.73, 0, −0.57), is weak: its Kane energy 2|p|²/m is 0.70 eV, as a mean over polarisations. The first transition at that point whose mean Kane energy is 1 eV or more lies 0.81 eV higher.", "Some polarisation reaches 1 per μm at 2.63 eV, and at 2.88 eV all of them do, a spread of 0.25 eV. The first polarisation lies at 7° from a and the last along b, 90° apart.", "Up to 10 eV, the mean ε₂, smoothed by 0.1 eV, has peaks of 5.9 at 4.3 eV, 5.8 at 5.4 eV and 2.7 at 8.4 eV.", "The mean index rises by 0.1930 from 656 to 486 nm, for an Abbe number of 7.1, which doesn't count, since the crystal absorbs at or near those wavelengths.", "Sunlight (AM1.5G) offers 10.6 mA/cm² above the band gap of 2.20 eV, of which a film 500 nm thick on a mirror, with no reflection at its front, absorbs 4.2 by direct transitions. With only the radiative loss of a perfect absorber with that gap, a film's efficiency would be 7.3%. With so indirect a gap a real film also absorbs with a phonon's help, as silicon does, and could be far more efficient."]}, "run_times": {"this_property": ["HSE06 single point with band energies (6 atoms, 72 k-points, bands at 8 k-points): 18 s on 16 vCPUs (AMD EPYC).", "r²SCAN+rVV10 single point with independent-particle optics (6 atoms, 120 k-points, 60-point k-mesh for the optics, 58 bands, k·p interpolation between the k-points): 35 s on 4 vCPUs (Intel Xeon).", "r²SCAN+rVV10 single point with independent-particle optics (6 atoms, 120 k-points, 1 k-point for the optics, 12 empty bands): 24 s on 4 vCPUs (Intel Xeon).", "Together these used 8.7 vCPU-minutes."]}}